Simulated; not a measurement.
{"formula": "Ni3In2Se2", "space_group": "R-3m", "property": "plasma frequency and Fermi velocity", "method": {"name": "r²SCAN", "program": "The DFT code and BoltzTraP2 26.3.1", "known_error": "In our tests on 28 metals, its plasma frequencies missed the measured ones by 13% in the median and were mostly too high, most of all in the magnets Fe and FeSn, at 1.7 and 2.6 times the measured."}, "notes": ["BoltzTraP2 interpolated the bands from 3588 irreducible k-points. The sums over the Fermi surface are at 300 K, without spin–orbit coupling. The plasma frequency is Drude's, unscreened. All electrons are taken to have one mean free path λ, which isn't calculated. Correlations that make electrons heavier are left out."], "structure": {"cell": {"a": 5.421, "c": 14.148}, "sites": [["Ni", "9d", 0.5, 0, 0.5], ["In", "3a", 0, 0, 0], ["In", "3b", 0, 0, 0.5], ["Se", "6c", 0, 0, 0.2825]], "relaxed_in": "r²SCAN", "starting_structure": "a calculated one from the Materials Project"}, "values": {"plasma_frequency_eV": 3.13, "rms_fermi_velocity_1e5_m_per_s": 3.45, "resistivity_times_mean_free_path_1e-16_ohm_m2": 19.0, "lowest_plasma_frequency_eV": 2.48, "highest_plasma_frequency_eV": 3.4, "resistivity_times_mean_free_path_along_best_axis_1e-16_ohm_m2": 16.3, "resistivity_times_mean_free_path_along_worst_axis_1e-16_ohm_m2": 28.5}, "ground_state": {"method": "r²SCAN", "program": "dft", "energy_above_hull_meV_per_atom": 27, "magnetic_order": "none"}, "notes_on_the_results": {"notes": ["The plasma frequency is 3.40 eV in the ab plane and 2.48 along c, with a root mean square of 3.13.", "The resistivity times λ is 16.3 × 10⁻¹⁶ Ω m² in the ab plane and 28.5 along c, with a harmonic mean of 19.0."]}, "run_times": {"this_property": ["r²SCAN single point with band energies, 2 runs (7 atoms, 432 k-points): 11 s (bands at 85 k-points) and 16 s (bands at 189 k-points) on 4 vCPUs (AMD EPYC).", "r²SCAN single point with band energies, 9 runs (7 atoms, 432 k-points): from 9 s (bands at 320 k-points) to 20 s (bands at 1,196 k-points) on 16 vCPUs, summing to 2.1 min.", "BoltzTraP2, band interpolation and Boltzmann transport, 4 runs (7 atoms, 5 bands): from 5 s (85 irreducible k-points) to 17 s (1,313 irreducible k-points) on 4 vCPUs (AMD EPYC), summing to 35 s.", "BoltzTraP2, band interpolation and Boltzmann transport (7 atoms, 5 bands, 3,588 irreducible k-points): 61 s on 32 vCPUs (AMD EPYC).", "Together these used 71 vCPU-minutes."]}}